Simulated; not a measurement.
{"formula": "RbBiMnSe3", "space_group": "P2_1/m", "property": "band gap", "method": {"name": "HSE06, without phonons or spin–orbit coupling, but for the values that name the coupling", "program": "dft", "known_error": "In our tests on 44 magnetic insulators of 3d metals, HSE06 missed the measured gap, mostly an edge of absorption, by 0.7 eV on average, and was usually too wide."}, "notes": ["Whether the gap is direct is judged in the zone of the magnetic cell, which is twice as large as the crystal's primitive cell and folds its bands.", "That is with the moments along c, and is only an estimate, since a magnet's band edges may be other states in the two methods.", "The remaining notes are on the crystal's structure and ground state.", "r²SCAN+rVV10 can choose the wrong magnetic order, or give one to a crystal that really has none."], "caution": "The crystal's structure or ground state is in some doubt; see the notes after the results.", "structure": {"cell": {"a": 9.446, "b": 4.224, "c": 9.817, "beta": 106.75}, "sites": [["Rb", "2e", 0.1961, 0.25, 0.233], ["Bi", "2e", 0.665, 0.25, 0.1319], ["Mn", "2e", 0.081, 0.25, 0.6015], ["Se", "2e", 0.1186, 0.25, 0.8656], ["Se", "2e", 0.5465, 0.25, 0.8393], ["Se", "2e", 0.809, 0.25, 0.4749]], "relaxed_in": "r²SCAN+rVV10", "starting_structure": "a calculated one from the Alexandria database"}, "values": {"band_gap_eV": 2.24, "gap_type": "indirect", "least_direct_gap_eV": 2.35, "band_gap_with_spin_orbit_eV": 1.67}, "ground_state": {"method": "r²SCAN+rVV10", "program": "dft", "energy_above_hull_meV_per_atom": 13, "band_gap_eV": 1.73, "band_gap_with_spin_orbit_eV": 1.16, "magnetic_order": "antiferromagnetic"}, "notes_on_the_results": {"notes": ["The gap with spin–orbit coupling is HSE06's, less the 0.57 eV that the coupling takes from the gap in r²SCAN+rVV10 on this structure.", "The remaining notes are on the crystal's structure and ground state.", "The ground state's band edges weren't searched for again with spin–orbit coupling, so its gap with that may be too wide."]}, "run_times": {"this_property": ["HSE06 single point with band energies (24 atoms, 15 k-points, bands at 8 k-points, spin-polarised): 71 s on 32 vCPUs (Intel Xeon)."]}}